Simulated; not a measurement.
{"formula": "InSbS3", "space_group": "Pnma", "property": "pair of antisites", "of": {"defect": "In and Sb on each other's sites", "charge": 0}, "method": {"name": "r²SCAN+rVV10 supercell, relaxed in a fixed cell", "program": "dft", "known_error": "It wasn't checked against measurement; in seven tests a larger cell changed it by up to 0.34 eV, and may change it by more where the two atoms aren't neighbours or leave their sites."}, "notes": ["Two nearby atoms of unlike elements, from among In and Sb, were exchanged in a supercell of 60 atoms that repeats every 10.1 Å, and all atoms were relaxed in the fixed cell.", "Only the neutral defect was calculated, though in a crystal with a gap a charged one may cost less.", "The values leave out spin–orbit coupling.", "The remaining notes are on the crystal's structure and ground state.", "The gap in r²SCAN+rVV10 is typically 20 to 30% too narrow, by our tests."], "caution": "The crystal's structure or ground state is in some doubt; see the notes after the results.", "values": {"energy_to_exchange_two_nearby_atoms_eV": 1.07}, "structure": {"cell": {"a": 9.325, "b": 3.824, "c": 13.277}, "sites": [["In", "4c", 0.1526, 0.25, 0.0438], ["Sb", "4c", 0.0268, 0.25, 0.6505], ["S", "4c", 0.001, 0.25, 0.8833], ["S", "4c", 0.1587, 0.25, 0.484], ["S", "4c", 0.3095, 0.25, 0.2082]], "relaxed_in": "r²SCAN+rVV10", "starting_structure": "a calculated one from the Materials Project"}, "ground_state": {"method": "r²SCAN+rVV10", "program": "dft", "energy_above_hull_meV_per_atom": 0, "magnetic_order": "none"}, "notes_on_the_results": {"notes": ["The cheapest pair is In–Sb (4.34 Å), whose exchange takes 1.07 eV.", "The mean distance to the atoms that were nearest to each site goes from 2.63 to 2.71 Å with Sb on In's site and from 2.55 to 2.57 Å with In on Sb's site. The distances that shorten by 0.4 Å or more, to under 3.6 Å, are 2 In–S from 3.14 to 2.70 Å.", "The crystal's gap in r²SCAN+rVV10 is 1.66 eV, and the swap leaves 2.0 electrons in it, about 0.5 eV above the valence band.", "A learned potential (PET-OMat) gave DFT its first guesses. It also pushed the atoms around this pair to look for other minima, and the lowest that it reached in that way led DFT to a higher form. Also relaxed: In–Sb (3.82 Å) from its first guess, 0.05 eV higher; In–Sb (3.82 Å) from a pushed guess, 0.11 eV higher; In–Sb (4.34 Å) from a pushed guess, 0.18 eV higher.", "The remaining notes are on the crystal's structure and ground state.", "Learned potentials relaxed some other structures of this formula and put them higher, and DFT didn't calculate them, so one may still be lower."]}, "run_times": {"this_property": ["The learned potential PET-OMat, relaxations of a supercell with an antisite pair (60 atoms, 2 defect positions): 35 s on 16 vCPUs (Intel Xeon).", "r²SCAN+rVV10 relaxation in a fixed cell, 5 runs (60 atoms, 6 k-points): from 3.2 min to 11 min (both of those: 7 steps) on 16 vCPUs, summing to 32 min.", "r²SCAN+rVV10 single point, 11 runs (60 atoms): from 90 s to 6.2 min (both of those: 6 k-points, spin-polarised) on 16 vCPUs, summing to 38 min.", "r²SCAN+rVV10 single point, 2 runs (20 atoms): 40 s (18 k-points) and 82 s (54 k-points) on 4 vCPUs (Intel Xeon).", "Together these used 19 vCPU-hours.", "Its runs, timed or not, include those on the perfect crystal."]}}